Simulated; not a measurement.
{"material": "amorphous Si₄₁B₃₄Na₂₅ oxide", "nominal_atomic_percent": {"B": 13.85, "Na": 10.18, "O": 59.27, "Si": 16.7}, "how_its_cells_were_made": "The learned potential PET-MAD-S 1.6 cooled 6 melts of about 100 atoms (starting temperature 3800 to 4400 K) at 100 to 120 K/ps, with its pressure corrected to DFT's, to 45% of their starting temperature, and then to 300 K in a few ps. VASP, in r²SCAN+rVV10 without spin, then relaxed each glass's atoms and volume at 0 K. Springs kept the hot anions from pairing. So fast a quench leaves more disorder than a real glass has, and the composition may really crystallise or unmix.", "cell": "Number 5 of 6. One cell's values scatter about the glass's.", "atoms_in_the_cell": {"B": 14, "Na": 10, "O": 60, "Si": 17}, "structure": {"method": "A learned potential's quench, last relaxed in r²SCAN+rVV10 by our DFT code.", "cubic_cell_side_angstrom": 10.964, "positions_angstrom": {"B": [[2.95, 1.52, 1.9], [6.45, 0.35, 5.73], [8.43, 2.42, 2.38], [1.65, 5.16, 7.6], [4.72, 0.74, 10.64], [5.89, 10.76, 0.72], [7.65, 2.77, 10.89], [8.29, 9.86, 4.82], [1.56, 8.07, 9.51], [5.7, 2.44, 6.59], [6.69, 8.3, 9.46], [2.83, 2.36, 10.44], [0.01, 8.17, 1.25], [9.34, 1.62, 9.43]], "Na": [[8.27, 4.03, 8.14], [6.92, 4.88, 1.46], [9.52, 7.45, 9.25], [10.52, 10.26, 6.98], [3.27, 1.59, 5.3], [2.25, 0.05, 8.52], [2.68, 7.35, 2.6], [10.51, 10.29, 10.45], [5.35, 4.07, 8.72], [7.12, 0.62, 8.65]], "O": [[7.52, 8.92, 8.57], [7.11, 3.79, 10.27], [1.16, 6.31, 7.03], [6.47, 9.83, 1.49], [8.34, 6.24, 7.44], [5.4, 8.04, 9.14], [2.69, 0.17, 1.87], [7.37, 0.06, 4.81], [7.2, 7.97, 10.69], [5.34, 7.6, 4.14], [9.14, 1.26, 2.49], [3.56, 3.6, 10.15], [10.03, 6.78, 5.43], [5.61, 10.66, 10.28], [6.26, 10.51, 6.86], [4.57, 3.26, 6.64], [5.61, 1.44, 5.61], [0.92, 8.61, 5.82], [1.44, 6.39, 4.42], [4.79, 7.98, 0.77], [4.41, 6.01, 6.05], [6.67, 2.53, 7.48], [0.49, 6.83, 1.46], [9.95, 8.47, 0.53], [2.6, 5.77, 0.57], [7.61, 6.28, 4.7], [0.86, 6.88, 9.83], [9.68, 0.55, 8.76], [2.61, 2.33, 0.89], [7.63, 2.74, 1.33], [10.02, 1.95, 4.88], [7.75, 8.85, 3.94], [0.94, 9.13, 1.8], [2.22, 10.84, 6.28], [4.75, 5.84, 10.3], [2.39, 9.54, 3.89], [4.56, 4.33, 1.62], [3.69, 1.22, 9.96], [4.45, 4.24, 4.34], [2.31, 4.54, 2.83], [3.58, 8.51, 5.92], [9.98, 2.87, 9.37], [8.45, 9.3, 6.19], [9.6, 10.3, 4.41], [9.02, 4.34, 5.77], [6.1, 7.93, 6.54], [1.57, 2.29, 9.71], [5.18, 0.97, 1.0], [2.2, 4.03, 5.36], [2.94, 4.8, 7.53], [8.5, 3.41, 3.34], [0.41, 4.5, 10.87], [0.58, 0.48, 3.23], [6.93, 7.19, 2.2], [8.23, 1.63, 10.3], [3.49, 2.16, 3.02], [0.7, 4.42, 8.28], [10.91, 4.23, 3.94], [0.97, 9.14, 9.03], [2.94, 8.0, 9.81]], "Si": [[10.03, 0.73, 3.77], [3.84, 4.79, 0.21], [4.36, 7.44, 10.23], [8.69, 5.98, 5.93], [1.59, 10.3, 2.7], [2.31, 9.46, 5.54], [9.6, 3.48, 4.54], [3.77, 3.79, 2.98], [6.39, 8.24, 1.1], [7.09, 9.09, 7.0], [3.73, 4.51, 5.99], [0.49, 3.49, 9.56], [1.43, 4.77, 4.15], [4.8, 7.5, 5.68], [6.96, 7.49, 3.84], [0.62, 7.03, 5.71], [1.03, 5.96, 0.21]]}}, "density": {"method": "The volume that VASP's r²SCAN+rVV10 gave after the learned potential's quench.", "known_error": "It was 4% from the measured density (root mean square) in 45 oxide glasses and dense films.", "g_per_cm3": 2.29}, "thermal_conductivity": {"method": "Calculated by the harmonic theory of Allen and Feldman, in r²SCAN+rVV10 without spin, by our plane-wave PAW DFT code. That relaxed the cell's atoms again at its volume, to 0.003 eV/Å, and found its force constants by perturbation theory, at 500 eV and Γ. They were interpolated to 4×4×4 wavevectors, with the long-ranged forces of the Born charges. A mode's diffusivity sums its couplings to the others by the heat flux, and we gave that sum's delta function a Gaussian's standard deviation of 1.5 meV, which is four spacings of the lower half of the modes. The modes have Bose–Einstein statistics, and the structure is frozen at every temperature. Anharmonicity, the long free paths of sound waves, any electrons' heat and a film's interfaces are left out.", "known_error": "It usually reads low, and it failed its check on films. For about 55 bulk oxide glasses at room temperature, it gave a median 0.8 of the measured value, and 0.65 to 1.1 for eight in ten. About a quarter of those were measured as diffusivities, which we multiplied by our own heat capacities. For 19 oxide and nitride films the median was 0.8 too, but that range was 0.5 to 1.6, and it predicted the changes between one laboratory's films no better than assuming none. In–Zn and In–Ga–Zn oxides read 0.45 to 0.75, and no oxide of Hf or Zr could be checked. Other temperatures are nearly unchecked, and the cold values can be much lower still, as Si₃N₄'s was at 100 K.", "at_300_k_w_per_m_k": 0.718, "along_x_y_and_z_at_300_k_w_per_m_k": [0.645, 0.882, 0.627], "by_temperature_w_per_m_k": {"100 K": 0.391, "150 K": 0.516, "200 K": 0.604, "250 K": 0.668, "300 K": 0.718, "400 K": 0.789, "500 K": 0.837, "600 K": 0.869}}, "dielectric_response": {"method": "Perturbation theory in r²SCAN+rVV10 by our DFT code, on a shifted 2×2×2 mesh, with the ions' part from the harmonic modes at Γ. One soft mode can dominate that part in a cell.", "known_error": "These weren't themselves checked against measurements. In 356 oxide cells both constants were a median 2% above those of a method in VASP, whose static constant erred by about 25% against measured oxides. That one was 1.6 to 1.8 times too high for five of nine films with much La or Zr, and only 0.4 to 0.6 of the four highest measured constants, those of Nb₂O₅, SrTa₂O₆, LaLuO₃ and a bismuth borate.", "electronic_dielectric_constant": 2.24, "static_dielectric_constant": 5.9, "mean_born_charges_e": {"B": 2.11, "Na": 1.09, "O": -1.57, "Si": 3.16}}, "run_times": ["r²SCAN+rVV10 relaxation, perturbation theory with a field and Allen–Feldman sums in our DFT code (101 atoms): 429 s on 16 vCPUs (AMD EPYC)."]}